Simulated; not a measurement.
{"film": "organosilicate glass (SiCOH) with one methyl group to three Si", "guest": "Cu", "method": "Plane-wave PAW DFT in our DFT code, at Γ, in fixed periodic cells with one added atom of the guest. Many starts were proposed by a learned potential, and r²SCAN found every structure here, with a cutoff of 330 eV, coarse grids and a held total spin. Energies are single points at those structures, with a free spin and the program's search for lower electronic states, in r²SCAN, r²SCAN+rVV10 and PBEsol at 570 eV, and in HSE06 and DD-PBE0 at 510 eV. (The cutoffs are smooth, and the program's warnings quote their upper ends, 10% higher.) Another method may prefer another site, spin or path than r²SCAN's. DD-PBE0 is PBE0 with 1/ε∞ of exact exchange, here 0.48. A full shell with a wide gap was tested for a magnetic state only in r²SCAN. There is no spin–orbit coupling, and no thermal or zero-point term. A cell's highest filled and lowest empty Kohn–Sham levels are given where they lie at the guest, shifted for its images, which can put them outside the gap.", "cells": "The film is modelled by 5 periodic cells, with no surface, which were chosen from 12 for a low energy and a wide gap. Each was built from chosen groups, with no dangling bond, by Wooten, Winer and Weaire's bond switching on our own rough springs, at a chosen 1.72 g/cm³, so its chemistry is assumed, and a deposited film has more defects. The learned potential PET-MAD-S 1.6 then relaxed each, with or without a brief anneal, and kept whichever of 60 or more local disturbances lowered it, and r²SCAN+rVV10 relaxed it to zero stress. This record uses 3 of them.", "check_against_measurements": "We found no measured energy of solution or charge level to check these against. Ten ions' bonds in silica, two silicate glasses and As₂Se₃ were a mean of 3.7% from those in X-ray absorption, and mostly too long, which missed our mark of 3%. The measured ions have compensating charges nearby, which these lack, and six are in a glass of another composition.", "known_errors": "Cells scatter by a median 0.14 eV, and in 10 trials another seed's first search moved the stablest energy by a mean of 0.15 eV (each about 6% of a typical one), and at worst by 0.65 eV. In cells four times as large, 9 energies at charge +1 moved by a mean of 0.02 eV (about 1%), 16 at +2 by 0.10 eV (2%), and 10 at higher charges by 0.25 eV (5%), and at worst by 0.53 eV. About a tenth of charged sites have a potential that is centred away from the guest, and can be further off. VASP's r²SCAN, at the same structures, differed from 21 energies of solution by a mean of 0.04 eV (1.5%). A search twice as hard found a site over 0.1 eV lower for 16 of 81 charges, and ended that much higher for 3. Real films have rarer and deeper sites, and other defects, than a few small cells do, and their density may differ.", "film_alone": {"atoms_in_a_cell": {"Si": 30, "C": 10, "O": 55, "H": 30}, "density_g_per_cm3": 1.79, "r²SCAN_permittivity_at_Γ_as_a_median_of_three_cells": {"static": 3.27, "optical": 2.07}, "gap_at_Γ_eV": {"r²SCAN": 6.36, "r²SCAN+rVV10": 6.22, "PBEsol": 5.68, "HSE06": 7.25, "DD-PBE0": 10.12}}, "definitions": "An energy of solution is that of moving one atom from its own crystal (fcc Cu, relaxed in each semilocal method on a dense mesh), or from the vacuum, to the lowest site found in a cell. Any electrons go to or from the middle of that method's gap. A real contact sets another Fermi level, and each eV higher adds the charge × 1 eV, so a negative energy needn't mean that the metal dissolves. A charge is the whole cell's, and needn't be the guest's oxidation state. Its images are corrected by Kumagai and Oba's scheme. Charges from −1 to +2 were tried. A learned potential relaxed over 100 starts in a cell, in its voids and its bonds, and at each charge r²SCAN relaxed the lowest few and some others. The guest replaces no atom, so a slow reaction with the film could end lower. A charge has values only if r²SCAN leaves no loose electron, hole or spin in the film in at least half of the cells, though the film's own bonds may take up or give a pair of electrons. A level under 0 or over the gap lies in a band. Two of the film's atoms count as bonded up to 0.33 Å over their covalent radii's sum, unless both are Si, Ge, B or P and they share two or more N, O or C neighbours. A bond is listed as broken or made only if their distance also changes by over 0.5 Å, and a metal's contacts with metals, Si or Ge aren't listed.", "stablest_charge_at_mid-gap": {"r²SCAN": "+1", "r²SCAN+rVV10": "+1", "PBEsol": "+1", "HSE06": "+1", "DD-PBE0": "+1"}, "its_mean_energy_of_solution_eV": {"from_its_crystal": {"r²SCAN": 2.24, "r²SCAN+rVV10": 2.18, "PBEsol": 2.35}, "from_the_free_atom": {"r²SCAN": -1.66, "r²SCAN+rVV10": -1.96, "PBEsol": -1.73, "HSE06": -1.44, "DD-PBE0": -1.77}}, "references'_moments_μB": {"the_free_atom": 1.0}, "mean_charge_levels_over_the_valence_edge_eV": {"r²SCAN": {"+2/+1": -0.05, "+1/−1": 4.2}, "r²SCAN+rVV10": {"+2/+1": -0.02, "+1/−1": 4.22}, "PBEsol": {"+2/+1": -0.42, "+1/−1": 3.8}, "HSE06": {"+2/+1": 0.64, "+1/−1": 5.01}, "DD-PBE0": {"+2/+1": 2.74, "+1/−1": 6.96}}, "methods_agree_on": {"the_stablest_charge": true, "the_sign_from_its_crystal": true, "the_sign_from_the_free_atom": true}, "by_charge": {"−1": {"mean_from_its_crystal_eV": {"r²SCAN": 4.28, "r²SCAN+rVV10": 4.39, "PBEsol": 4.26}, "mean_from_the_free_atom_eV": {"r²SCAN": 0.39, "r²SCAN+rVV10": 0.26, "PBEsol": 0.18, "HSE06": 1.32, "DD-PBE0": 2.03}, "r²SCAN_lowest_sites": {"cell 1": {"from_its_crystal_eV": 4.22, "charge_correction_in_that_eV": 0.53, "film's_bonds_changed": {"broken": {"C–H": 1}}, "neighbours_Å": "H 1.51, C 1.94", "guest's_Bader_charge_e": 0.21, "cell's_moment_μB": 0, "highest_filled_level": {"over_the_film's_valence_edge_eV": 4.78, "share_on_the_guest": 0.8}, "atoms_within_3.6_Å_of_the_guest_xyz": "H -1.01 -1.06 -0.37; C 1.38 1.32 0.33; H 2.11 1.14 -0.47; H -2.30 0.92 -0.64; H 1.02 2.35 0.23; Si 2.05 1.02 1.96; H 0.64 1.57 -2.50; H 1.20 -0.02 -2.96; H -1.33 2.99 -0.35; O 2.29 -0.60 2.29; H -1.71 -2.78 0.95; H 3.06 -1.44 -0.70; H -2.21 -0.95 2.58"}, "cell 2": {"from_its_crystal_eV": 4.27, "charge_correction_in_that_eV": 0.52, "film's_bonds_changed": {"broken": {"Si–C": 1}}, "neighbours_Å": "C 1.93, Si 2.21", "guest's_Bader_charge_e": 0.09, "cell's_moment_μB": 0, "highest_filled_level": {"over_the_film's_valence_edge_eV": 4.51, "share_on_the_guest": 0.69}, "atoms_within_3.6_Å_of_the_guest_xyz": "C -0.91 -1.25 1.16; Si 1.33 1.41 -1.06; H -0.29 -2.14 1.30; H -1.06 -0.82 2.16; H -1.89 -1.59 0.80; H -2.19 1.27 1.34; H -0.40 -3.02 -0.81; O 2.03 2.50 0.02; O 2.71 0.71 -1.74; O 0.84 2.44 -2.31; H -1.79 0.90 -2.88; H -3.33 1.33 0.03"}, "cell 3": {"from_its_crystal_eV": 4.36, "charge_correction_in_that_eV": 0.53, "film's_bonds_changed": {"broken": {"C–H": 1}}, "neighbours_Å": "H 1.51, C 1.95", "guest's_Bader_charge_e": 0.21, "cell's_moment_μB": 0, "highest_filled_level": {"over_the_film's_valence_edge_eV": 4.95, "share_on_the_guest": 0.81}, "atoms_within_3.6_Å_of_the_guest_xyz": "H 1.37 0.06 -0.63; C -1.77 -0.02 0.81; H -2.43 -0.72 0.28; H -1.75 -0.29 1.87; H 0.39 0.28 2.59; H 2.00 -2.03 -0.20; Si -2.32 1.65 0.53; O -1.29 2.83 1.03; H 2.89 0.00 1.59; O -2.62 1.91 -1.10"}}}, "0": {"mean_from_its_crystal_eV": {"r²SCAN": 3.48, "r²SCAN+rVV10": 3.49, "PBEsol": 3.68}, "mean_from_the_free_atom_eV": {"r²SCAN": -0.42, "r²SCAN+rVV10": -0.65, "PBEsol": -0.4, "HSE06": 0.16, "DD-PBE0": 0.27}, "r²SCAN_lowest_sites": {"cell 1": {"from_its_crystal_eV": 3.48, "film's_bonds_changed": "none", "neighbours_Å": "O 2.09", "guest's_Bader_charge_e": 0.1, "cell's_moment_μB": 1.0, "guest's_Hirshfeld_moment_μB": 0.61, "highest_filled_level": {"over_the_film's_valence_edge_eV": 3.94, "share_on_the_guest": 0.59}, "lowest_empty_level": {"over_the_film's_valence_edge_eV": 5.32, "share_on_the_guest": 0.5}, "atoms_within_3.6_Å_of_the_guest_xyz": "O 0.14 1.01 -1.82; H -0.61 -2.30 1.38; H -2.62 0.08 1.07; H -1.01 2.72 0.50; O 2.89 -0.76 -0.38; Si 0.18 -0.09 -3.05; O 1.01 -1.36 -2.58; Si -0.26 2.62 -1.83; C -1.45 2.96 -0.47; H -2.35 2.35 -0.60; O 0.95 1.83 2.76; H -1.24 -3.00 -1.20; O 2.12 -0.53 2.72; O 2.90 1.71 -0.96; O -0.38 -0.35 3.51"}, "cell 2": {"from_its_crystal_eV": 3.46, "film's_bonds_changed": "none", "neighbours_Å": "O 2.11", "guest's_Bader_charge_e": 0.07, "cell's_moment_μB": 1.0, "guest's_Hirshfeld_moment_μB": 0.69, "highest_filled_level": {"over_the_film's_valence_edge_eV": 3.81, "share_on_the_guest": 0.66}, "lowest_empty_level": {"over_the_film's_valence_edge_eV": 5.27, "share_on_the_guest": 0.57}, "atoms_within_3.6_Å_of_the_guest_xyz": "O 0.30 1.33 1.60; H -2.20 -1.07 -1.76; O 2.29 -0.28 1.95; Si -0.99 2.30 1.90; Si 1.58 0.99 2.60; H 2.17 -2.36 -0.29; O -2.29 1.36 2.13; O -3.17 1.30 -0.32; O 1.99 2.32 -1.75; O -1.32 3.28 0.67"}, "cell 3": {"from_its_crystal_eV": 3.5, "film's_bonds_changed": {"broken": {"C–H": 1}}, "neighbours_Å": "H 1.49, C 1.95, O 2.14", "guest's_Bader_charge_e": 0.58, "cell's_moment_μB": 1.0, "guest's_Hirshfeld_moment_μB": 0.51, "highest_filled_level": {"over_the_film's_valence_edge_eV": 2.87, "share_on_the_guest": 0.37}, "lowest_empty_level": {"over_the_film's_valence_edge_eV": 4.22, "share_on_the_guest": 0.44}, "atoms_within_3.6_Å_of_the_guest_xyz": "H 1.45 -0.26 -0.18; C -0.51 1.61 -0.98; O -1.67 -1.07 0.81; H -0.40 1.31 -2.03; H -1.57 1.73 -0.75; O -0.23 -0.41 2.94; Si -1.44 -1.36 2.46; Si 0.42 3.11 -0.59; Si -3.20 -0.81 0.24"}}}, "+1": {"mean_from_its_crystal_eV": {"r²SCAN": 2.24, "r²SCAN+rVV10": 2.18, "PBEsol": 2.35}, "mean_from_the_free_atom_eV": {"r²SCAN": -1.66, "r²SCAN+rVV10": -1.96, "PBEsol": -1.73, "HSE06": -1.44, "DD-PBE0": -1.77}, "r²SCAN_lowest_sites": {"cell 1": {"from_its_crystal_eV": 2.26, "charge_correction_in_that_eV": 0.47, "film's_bonds_changed": "none", "neighbours_Å": "O 1.88, O 1.89", "guest's_Bader_charge_e": 0.71, "cell's_moment_μB": 0, "highest_filled_level": {"over_the_film's_valence_edge_eV": 0.5, "share_on_the_guest": 0.85}, "atoms_within_3.6_Å_of_the_guest_xyz": "O 0.86 -0.05 1.67; O -0.72 -0.21 -1.73; O -1.79 1.84 -0.71; Si 1.12 -1.72 1.90; H 0.44 2.76 0.35; Si -1.43 1.26 -2.17; H -1.28 -2.22 1.51; O -2.20 1.00 1.75; O 0.39 -2.59 -1.43; Si 1.09 1.48 2.38; Si -0.72 -1.80 -2.30; O 2.00 -2.21 0.63; C 1.31 2.69 1.02; H 2.19 2.44 0.43; C -0.42 -2.71 1.96; Si -2.62 2.11 0.65; Si 1.92 -2.73 -0.89; H 0.68 2.47 -2.49"}, "cell 2": {"from_its_crystal_eV": 2.16, "charge_correction_in_that_eV": 0.44, "film's_bonds_changed": "none", "neighbours_Å": "O 1.89, O 1.90", "guest's_Bader_charge_e": 0.73, "cell's_moment_μB": 0, "highest_filled_level": {"over_the_film's_valence_edge_eV": 0.39, "share_on_the_guest": 0.88}, "atoms_within_3.6_Å_of_the_guest_xyz": "O 0.70 -0.38 -1.71; O -0.65 0.44 1.73; Si -1.13 2.06 1.65; Si 1.50 -1.87 -1.61; H 2.05 -2.03 0.78; O 0.15 2.86 1.11; Si 0.23 0.55 -3.03; O -0.01 2.03 -2.44; Si -0.70 -0.61 3.04; C 2.59 -1.92 -0.15; O -2.35 2.13 0.64; O -2.57 -1.99 0.20; O 0.26 -2.90 -1.51; H 3.23 -1.05 -0.08; O 2.59 0.51 2.28; O -1.47 -1.93 2.59"}, "cell 3": {"from_its_crystal_eV": 2.3, "charge_correction_in_that_eV": 0.47, "film's_bonds_changed": "none", "neighbours_Å": "O 1.90, O 1.93", "guest's_Bader_charge_e": 0.73, "cell's_moment_μB": 0, "highest_filled_level": {"over_the_film's_valence_edge_eV": 0.66, "share_on_the_guest": 0.85}, "atoms_within_3.6_Å_of_the_guest_xyz": "O 1.84 -0.40 0.22; O -1.89 0.01 -0.38; H 0.08 -2.38 -0.98; O 0.55 -1.77 1.89; C -0.50 -2.06 -1.85; H 0.11 -1.40 -2.46; Si -2.13 -1.38 -1.34; O -1.95 0.41 2.19; Si 2.07 -1.62 1.38; H -0.26 2.97 -0.22; H 0.08 1.50 -2.60; Si -2.85 0.59 0.86; Si 3.16 0.28 -0.58; H 2.12 2.45 -0.24; C 2.76 2.01 -1.00"}}}, "+2": {"mean_from_its_crystal_eV": {"r²SCAN": 5.47, "r²SCAN+rVV10": 5.31, "PBEsol": 5.61}, "mean_from_the_free_atom_eV": {"r²SCAN": 1.57, "r²SCAN+rVV10": 1.17, "PBEsol": 1.54, "HSE06": 1.54, "DD-PBE0": 0.55}, "r²SCAN_lowest_sites": {"cell 1": {"from_its_crystal_eV": 5.45, "charge_correction_in_that_eV": 1.84, "film's_bonds_changed": "none", "neighbours_Å": "O 1.89, O 1.89, O 1.96, O 1.97", "guest's_Bader_charge_e": 1.25, "cell's_moment_μB": 1.0, "guest's_Hirshfeld_moment_μB": 0.67, "lowest_empty_level": {"over_the_film's_valence_edge_eV": -0.74, "share_on_the_guest": 0.66}, "atoms_within_3.6_Å_of_the_guest_xyz": "O 1.43 -0.87 0.87; O -1.47 0.90 -0.78; O 1.22 1.47 0.43; O -0.75 -1.37 -1.19; Si -1.58 -0.20 -2.04; Si 2.39 0.48 1.07; Si 1.62 -2.53 1.07; O 0.38 -3.16 0.26; Si -1.85 2.57 -0.72; Si 0.83 3.10 0.54; Si -0.66 -3.07 -0.99; O -0.41 3.28 -0.48; O -0.75 0.36 -3.26"}, "cell 2": {"from_its_crystal_eV": 5.39, "charge_correction_in_that_eV": 1.84, "film's_bonds_changed": "none", "neighbours_Å": "O 1.98, O 2.02, O 2.13, O 2.16, O 2.18", "guest's_Bader_charge_e": 1.28, "cell's_moment_μB": 1.0, "guest's_Hirshfeld_moment_μB": 0.71, "lowest_empty_level": {"over_the_film's_valence_edge_eV": -1.14, "share_on_the_guest": 0.7}, "atoms_within_3.6_Å_of_the_guest_xyz": "O -1.54 -0.96 0.78; O 1.49 0.54 -1.26; O 1.18 -1.73 -0.43; O -1.31 -0.57 -1.62; O 0.37 0.95 1.93; Si -2.55 -0.95 -0.59; Si 2.45 -0.87 -1.08; O -1.21 2.68 0.87; Si -1.12 -2.15 1.95; Si 0.02 2.60 1.88; Si 1.21 1.54 -2.61; O -0.26 -1.33 3.04; Si 0.43 0.07 3.37; Si 0.81 -3.31 -0.09; Si -0.93 -0.44 -3.25; O -0.14 -3.21 1.23; O -0.11 0.94 -3.32"}, "cell 3": {"from_its_crystal_eV": 5.57, "charge_correction_in_that_eV": 1.8, "film's_bonds_changed": "none", "neighbours_Å": "O 1.94, O 1.96, O 1.97, O 2.01", "guest's_Bader_charge_e": 1.26, "cell's_moment_μB": 1.0, "guest's_Hirshfeld_moment_μB": 0.67, "lowest_empty_level": {"over_the_film's_valence_edge_eV": -1.03, "share_on_the_guest": 0.67}, "atoms_within_3.6_Å_of_the_guest_xyz": "O 1.30 -1.43 0.19; O -1.31 1.46 0.08; O 0.31 0.85 1.76; O 0.02 -0.86 -1.82; Si 0.69 -2.26 -1.13; Si -0.50 2.23 1.30; O -0.53 -3.15 -0.69; Si -2.76 1.64 -0.78; Si 2.79 -1.49 1.05; Si 1.43 0.49 2.97; O 0.57 3.23 0.72; O 2.55 -0.37 2.20; O -2.85 -1.82 -0.44; O -2.29 1.30 -2.26; Si -0.33 -0.63 -3.46"}}}}, "run_times": ["the guest's starting places, by geometry alone, 3 runs: 10 s each on 4 vCPUs (AMD EPYC).", "relaxations with a learned potential, and not DFT, 24 runs (126 atoms): 6 to 25 s each on one shared H100.", "relaxations at each charge, in r²SCAN at the searches' cutoff, in our DFT code, 3 runs (126 atoms): 92 to 120 s each on one H200.", "single points in r²SCAN, then r²SCAN+rVV10, then PBEsol, with the search for lower states, in our DFT code, 15 runs (125 to 126 atoms): 50 to 258 s each on 8 vCPUs (AMD EPYC, Intel Xeon).", "single points in HSE06, then DD-PBE0, with the search for lower states, in our DFT code, 15 runs (125 to 126 atoms): 14 to 45 s each on one H200.", "relaxations of the film with the guest taken out, in r²SCAN at the searches' cutoff, in our DFT code, 3 runs (125 atoms): 388 to 424 s each on 4 vCPUs (AMD EPYC, Intel Xeon).", "relaxations at each charge, in r²SCAN at the searches' cutoff, in our DFT code (126 atoms): 314 s on 4 vCPUs (Intel Xeon).", "the free atom in r²SCAN, in our DFT code (1 atoms): 21 s on 8 vCPUs (AMD EPYC).", "the free atom in r²SCAN+rVV10, in our DFT code (1 atoms): 31 s on 8 vCPUs (AMD EPYC).", "the free atom in PBEsol, in our DFT code (1 atoms): 10 s on 8 vCPUs (AMD EPYC).", "the free atom in HSE06, in our DFT code (1 atoms): 35 s on 8 vCPUs (AMD EPYC).", "the free atom in DD-PBE0, in our DFT code (1 atoms): 70 s on 8 vCPUs (AMD EPYC).", "the guest's own crystal, relaxed in r²SCAN, in our DFT code (1 atoms): 8 s on 8 vCPUs (AMD EPYC).", "the guest's own crystal, relaxed in r²SCAN+rVV10, in our DFT code (1 atoms): 10 s on 8 vCPUs (AMD EPYC).", "the guest's own crystal, relaxed in PBEsol, in our DFT code (1 atoms): 7 s on 8 vCPUs (AMD EPYC)."]}